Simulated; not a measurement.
{"formula": "Ta3Ir", "space_group": "Pm-3n", "property": "plasma frequency and Fermi velocity", "method": {"name": "r²SCAN", "program": "The DFT code and BoltzTraP2 26.3.1", "known_error": "In our tests on 28 metals, its plasma frequencies missed the measured ones by 13% in the median and were mostly too high, most of all in the magnets Fe and FeSn, at 1.7 and 2.6 times the measured."}, "notes": ["BoltzTraP2 interpolated the bands from 70 irreducible k-points. The sums over the Fermi surface are at 300 K, without spin–orbit coupling. The plasma frequency is Drude's, unscreened. All electrons are taken to have one mean free path λ, which isn't calculated. Correlations that make electrons heavier are left out."], "structure": {"cell": {"a": 5.14}, "sites": [["Ta", "6c", 0.25, 0, 0.5], ["Ir", "2a", 0, 0, 0]], "relaxed_in": "r²SCAN", "starting_structure": "a calculated one from the Alexandria database"}, "values": {"plasma_frequency_eV": 3.86, "rms_fermi_velocity_1e5_m_per_s": 5.89, "resistivity_times_mean_free_path_1e-16_ohm_m2": 19.7}, "ground_state": {"method": "r²SCAN", "program": "dft", "energy_above_hull_meV_per_atom": 0, "magnetic_order": "none"}, "notes_on_the_results": {"notes": ["On their own k-mesh, these sums have 0.28 states per eV and atom at the Fermi level."]}, "run_times": {"this_property": ["r²SCAN single point with band energies, 3 runs (8 atoms, 500 k-points): from 8 s (bands at 35 k-points) to 9 s (bands at 70 k-points) on 4 vCPUs (AMD EPYC), summing to 26 s.", "r²SCAN single point with band energies (8 atoms, 500 k-points, bands at 320 k-points): 10 s on 16 vCPUs (AMD EPYC).", "BoltzTraP2, band interpolation and Boltzmann transport, 2 runs (8 atoms, 5 bands): 5 s (70 irreducible k-points) and 7 s (35 irreducible k-points) on 4 vCPUs (AMD EPYC).", "Together these used 5.2 vCPU-minutes."]}}